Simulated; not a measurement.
{"formula": "PNH2F2", "space_group": "P2_1/c", "property": "band gap", "method": {"name": "HSE06, without phonons or spin–orbit coupling, but for the values that name the coupling", "program": "dft", "known_error": "In our tests on crystals of molecules or rare-gas atoms, HSE06's gap was 2 to 4.6 eV narrower than our G₀W₀'s and 3.8 narrower than one measured band gap, though 0.3 above one edge of absorption."}, "notes": ["HSE06's band edges were sought on its k-mesh, at points where the ground state's bands lie at or near their edges, and where its own levels pointed to a narrower gap. So a place that symmetry doesn't fix is usually taken from those bands, and is only rough.", "Coordinates of k are in the reciprocal axes of the conventional cell."], "structure": {"cell": {"a": 5.133, "b": 12.223, "c": 4.73, "beta": 114.42}, "sites": [["P", "4e", 0.221, 0.0848, 0.3621], ["N", "4e", 0.0659, 0.6629, 0.2647], ["H", "4e", 0.0817, 0.7265, 0.4116], ["H", "4e", 0.255, 0.6243, 0.3178], ["F", "4e", 0.3055, 0.0846, 0.0665], ["F", "4e", 0.4551, 0.1755, 0.5447]], "relaxed_in": "r²SCAN+rVV10", "starting_structure": "a measured one from the Crystallography Open Database"}, "values": {"band_gap_eV": 5.78, "gap_type": "indirect", "valence_top_at": "near k = (0.06, 0.02, −0.37)", "conduction_bottom_at": "near k = (0.08, 0.02, 0.45)", "least_direct_gap_eV": 5.84, "least_direct_gap_at": "near k = (0.07, 0, −0.5)", "band_gap_with_spin_orbit_eV": 5.78}, "ground_state": {"method": "r²SCAN+rVV10", "program": "dft", "energy_above_hull_meV_per_atom": 130, "band_gap_eV": 4.78, "magnetic_order": "none"}, "notes_on_the_results": {"notes": ["At their nearest, the two edges' k-points lie 0.26 Å⁻¹ apart.", "Spin–orbit coupling doesn't change the gap in r²SCAN on this structure, and so is taken not to change HSE06's.", "The remaining notes are on the crystal's structure and ground state.", "Its volume ends 9% smaller than in the measured structure from which it began. The calculation leaves out thermal and zero-point expansion."]}, "run_times": {"this_property": ["HSE06 single point with band energies (24 atoms, 20 k-points, bands at 6 k-points): 12 s on 16 vCPUs (AMD EPYC).", "r²SCAN single point (24 atoms, 48 k-points): 10 s on 4 vCPUs (Intel Xeon).", "r²SCAN single point (24 atoms, 168 k-points): 5 s on 16 vCPUs (AMD EPYC).", "r²SCAN single point with band energies, 3 runs (24 atoms, 48 k-points): from 6 s (bands at 34 k-points) to 9 s (bands at 110 k-points) on 16 vCPUs (AMD EPYC), summing to 22 s.", "r²SCAN+SOC single point with band energies (24 atoms, 48 k-points, with a search for the band edges over many further k-points): 13 s on 16 vCPUs (AMD EPYC).", "Together these used 15 vCPU-minutes.", "Of these, the runs added for a study of the band edges with spin–orbit coupling (methods run: r²SCAN, r²SCAN+SOC) used 11 vCPU-minutes.", "A calculation may also rest on runs that weren't added for it."]}}